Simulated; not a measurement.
{"formula": "RbNpNbO6", "space_group": "Imma", "property": "magnetic ground state among collinear orders", "method": {"name": "r²SCAN", "program": "dft", "known_error": "On compounds of Ce, Yb and the actinides in our tests, it told rightly whether a magnet has a net moment or is an antiferromagnet in 29 of 41, and gave moments to 30 of 43 that have no magnetic order."}, "notes": ["The moments are spins alone, and a site's is that within a sphere whose radius is about 0.4 of its atom's shortest bond.", "A label such as O3 counts that element's sites, in the structure's order.", "The values with spin–orbit coupling rest on a further run, with no atom moved and the spins started along c. All the others leave it out. A small change in an actinide's spin doesn't show that the coupling matters little.", "A partly filled 5f shell has several states in r²SCAN, and a calculation can end in one that is up to 0.1 eV per atom above the lowest, with another gap and another ranking of the magnetic orders.", "The moments on neptunium are the spins alone, without the orbital moment, which opposes the spin and is usually as large or larger. The real moments on neptunium, and their order, may be quite different, or they may vanish.", "r²SCAN puts the filled 5f levels of neptunium too high and the empty ones too low, so the real gap may be much wider than r²SCAN's, as it was by 1.5 to 2 eV in our tests of three dioxides.", "With spin–orbit coupling a gap in r²SCAN is usually too narrow, so it needn't be nearer the real one than the gap without."], "caution": "Some of these results are doubtful; see the notes after them.", "structure": {"cell": {"a": 7.412, "b": 7.763, "c": 10.67}, "sites": [["Rb", "4e", 0, 0.25, 0.6099], ["Np", "4a", 0, 0, 0], ["Nb", "4c", 0.25, 0.25, 0.25], ["O", "4e", 0, 0.25, 0.3067], ["O", "4e", 0, 0.25, 0.925], ["O", "16j", 0.1956, 0.0662, 0.125]], "relaxed_in": "r²SCAN", "starting_structure": "a calculated one from the Alexandria database"}, "values": {"magnetic_order": "antiferromagnetic", "kind_of_order_is_decided_in_this_method": true, "net_moment_μB_per_formula_unit": 0.0, "site_moments_μB": {"Np": [1.02, -1.02], "O3": [0.04, -0.04]}, "with_spin_orbit": {"sizes_of_spin_moments_μB": {"Np": 0.94}}, "without_it_on_the_same_k_points": {"sizes_of_spin_moments_μB": {"Np": 1.02}}, "list_of_orders": [{"order": "the ground state's order (spins opposed in all of the Np–Np pairs at 3.88 Å, none at 6.50 Å and none at 7.41 Å)", "energy_meV_per_magnetic_atom": -5.8}, {"order": "spins opposed in all of the Np–Np pairs at 3.88 Å, half at 6.50 Å and all at 7.41 Å", "energy_meV_per_magnetic_atom": -5.2}, {"order": "spins opposed in all of the Np–Np pairs at 3.88 Å, all at 6.50 Å and none at 7.41 Å", "energy_meV_per_magnetic_atom": -4.6}, {"order": "spins opposed in half of the Np–Np pairs at 3.88 Å, half at 6.50 Å and all at 7.41 Å", "energy_meV_per_magnetic_atom": -2.9}, {"order": "parallel spins", "energy_meV_per_magnetic_atom": 0}]}, "ground_state": {"method": "r²SCAN", "program": "dft", "energy_above_hull_meV_per_atom": 31}, "notes_on_the_results": {"notes": ["By their coarse meshes of k-points, the list's energies can be several meV off.", "Spins are opposed in all of the Np–Np pairs at 3.88 Å. The spins form alternating (010) layers, 3.9 Å apart.", "This is the lowest state found from nine collinear starts. The list's distances and energies, per Np, are from rougher runs with fewer k-points, on the structure relaxed from parallel spins. With the full k-points, and relaxed only where that promised a gain, this state lies 5.8 meV per Np below parallel spins. Relaxing this order promised next to no gain, so its structure is the one to which the parallel start relaxed. The list leaves out further states, from −2.8 up.", "The ground state's band edges weren't searched for again with spin–orbit coupling, so its gap with that may be too wide."]}}